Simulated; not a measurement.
{"formula": "ScPSe3S", "space_group": "P-1", "property": "point defect", "of": {"defect": "interstitial Sc"}, "method": {"name": "HSE06 supercell at one k-point, with the atoms held where r²SCAN+rVV10 left them after a search in PBEsol, and corrected for its size", "program": "VASP 6.6.1, with our DFT code for the band gap and the permittivities, and pydefect 0.10.1 for the correction"}, "notes": ["Charges from +3 to −1 were calculated, in a supercell of 48 atoms whose images lie 10.5 Å apart. There, at one mean-value k-point, away from Γ, VASP relaxed 13 defect structures with PBEsol, and then, with r²SCAN+rVV10, the best at each charge that the defect held. A relaxation stops, often at its first step in the second functional, once it is predicted to gain under 4 meV more in the first or 8 meV in the second, and that gain is counted. One that runs out of steps may have up to 50 meV left. The size correction (after Kumagai and Oba) uses a static permittivity of 5.7 to 13.4 by axis.", "VASP then ran HSE06 on five of the defect's structures and on the perfect cell, with the atoms held. Those are the states that were stable in r²SCAN or might become so, with any other spin that lay lowest in PBEsol but that neither of the two could hold, and the hybrid hasn't tested any other charge. The valence-band top is the perfect cell's highest level, moved by r²SCAN's step from its k-point to the true top, and the gap of 2.0 eV is HSE06's by our DFT code.", "Each charge's spin was chosen at a k-point that splits degenerate levels, and in PBEsol unless another came close there, so a higher one may be the true one. Only its likeliest places were calculated, so a lower one may have been missed. Only the nearest neighbours are listed, so longer bonds may be left out.", "The remaining notes are on the crystal's structure and ground state.", "The gap in r²SCAN+rVV10 is typically 20 to 30% too narrow, by our tests."], "caution": "Some of these results are doubtful; see the notes after them.", "values": {"host_band_gap_eV": 2.0, "stable_charges": [3, 1, 0], "further_charges_may_be_stable": true, "transition_levels": [{"charges": "+3/+1", "above_valence_band_eV": 0.85, "below_conduction_band_eV": 1.15}, {"charges": "+1/0", "above_valence_band_eV": null, "below_conduction_band_eV": null}]}, "structure": {"cell": {"a": 6.499, "b": 6.728, "c": 6.955, "alpha": 84.63, "beta": 89.45, "gamma": 78.54}, "sites": [["Sc", "2i", 0.2114, 0.1869, 0.0653], ["P", "2i", 0.3133, 0.7764, 0.8094], ["Se", "2i", 0.0642, 0.0531, 0.7401], ["Se", "2i", 0.119, 0.5439, 0.787], ["Se", "2i", 0.4127, 0.2636, 0.374], ["S", "2i", 0.4138, 0.7886, 0.0874]], "relaxed_in": "r²SCAN+rVV10", "starting_structure": "a calculated one from the Open Quantum Materials Database"}, "ground_state": {"method": "r²SCAN+rVV10", "program": "our DFT code", "energy_above_hull_meV_per_atom": 5, "magnetic_order": "none"}, "notes_on_the_results": {"notes": ["A carrier is widely spread in the hybrid. In so small a cell its exchange with itself and the size correction then make its level too deep, so that isn't settled.", "As the Fermi level rises through the gap, the defect's charge goes from +3 to +1, then 0. (+3/+1) lies 0.85 eV above the valence-band top and 1.15 eV below the conduction-band bottom. It takes more than one electron at once, but there the charge +2 lies 0.06 eV higher, so near that a negative U isn't shown. (+1/0) isn't settled, and came out 1.81 eV above the valence-band top and 0.19 eV below the conduction-band bottom. No negative state was found to be stable in the gap (though the crossing (0/−1) lies only 0.33 eV inside the conduction band).", "Counting from the valence-band top, the study from r²SCAN+rVV10's energies, in the same gap, has (+3/+2) at 0.67 eV; (+2/+1) at 0.78 eV; (+1/0) shallow, about 0.15 eV from the conduction-band bottom by a hydrogen-like model.", "At a charge of +3, it has 1 S at 2.62 Å and 6 Se at 2.67 to 3.02 Å, and one Se atom has moved 1.1 Å towards it. At a charge of +1, it has 5 Se at 2.55 to 2.93 Å and 1 S at 2.59 Å. At a charge of 0, with one unpaired electron and 57% of the atoms' spin on four Sc, two P and one Se, it has 5 Se at 2.55 to 3.00 Å and 1 S at 2.59 Å.", "At a charge of 0 a carrier has a wide orbital, which in so small a cell gains up to 0.11 eV too much by exchange with itself, so it may be bound that much less.", "At a charge of −1 at least one starting structure didn't settle, or rearranged the whole cell, and is left out. Where Sc has a partly filled d or f shell, its levels are less sure, since its structures and spins come from semilocal functionals, and a hybrid too can misplace such a shell."], "on_the_method": {"known_error": "This sort of defect wasn't checked systematically, but donors' levels deeper than 0.1 eV were 0.3 eV from measured ones on average, and anion vacancies' 0.5 eV."}}, "run_times": {"this_property": ["Our DFT code, r²SCAN single point (12 atoms, 36 k-points): 13 s on 4 vCPUs (AMD EPYC).", "Our DFT code, r²SCAN single point (12 atoms, 144 k-points): 13 s on 16 vCPUs (AMD EPYC).", "Our DFT code, r²SCAN single point with band energies (12 atoms, 36 k-points, bands at 101 k-points): 11 s on 16 vCPUs (AMD EPYC).", "Our DFT code, r²SCAN single point with band energies (12 atoms, 36 k-points, bands at 22 k-points): 18 s on 4 vCPUs (AMD EPYC).", "Our DFT code, HSE06 single point with band energies (12 atoms, 60 k-points, bands at 2 k-points): 2.8 min on 32 vCPUs (Intel Xeon).", "Our DFT code, r²SCAN single point with band energies (12 atoms, 72 k-points, bands at 4 k-points): 15 s on 4 vCPUs (AMD EPYC).", "Our DFT code, r²SCAN DFPT Γ-point phonons, permittivity and Born charges with their ground state (12 atoms, 60 k-points, further k-points of its own for the field's response): 69 s on 16 vCPUs (AMD EPYC).", "pydefect, finite-size charge corrections, 19 runs: 2 to 3 s each on 4 vCPUs (AMD EPYC), summing to 41 s.", "Its runs, timed or not, include those on the perfect crystal, and the semilocal search for the defect's structures."]}}